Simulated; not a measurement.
{"formula": "Hf3Pt12Al", "space_group": "P4/mmm", "property": "electric field gradients and quadrupole couplings", "method": {"name": "r²SCAN", "program": "dft", "known_error": "These runs use's own PAW data, which differ from the ground state's."}, "notes": ["The gradients are for atoms at rest. Vzz is the tensor's principal value of largest size. A coupling is the size of eQVzz/h, for the isotope's tabulated quadrupole moment Q (Stone, IAEA, INDC(NDS)-0833, 2021). A site's number counts its element's sites in the structure's order.", "Spin–orbit coupling is left out, which can move the gradients at and beside Hf and Pt. In our tests it moved some heavy elements' by next to nothing, and Bi's in Bi₂Se₃ by over half."], "caution": "Some of these results are doubtful; see the notes after them.", "values": {"sites": {"Hf1": {"Vzz_1e21_V_per_m2": null}, "Hf2": {"Vzz_1e21_V_per_m2": null}, "Pt1": {"Vzz_1e21_V_per_m2": -10.5, "asymmetry": 0.0, "Vzz_axis": "along c"}, "Pt2": {"Vzz_1e21_V_per_m2": -11.1, "asymmetry": 0.0, "Vzz_axis": "along c"}, "Pt3": {"Vzz_1e21_V_per_m2": -8.81, "asymmetry": 0.0, "Vzz_axis": "along c"}, "Pt4": {"Vzz_1e21_V_per_m2": -8.9, "asymmetry": 0.12, "Vzz_axis": "at right angles to c"}, "Pt5": {"Vzz_1e21_V_per_m2": -10.6, "asymmetry": 0.08, "Vzz_axis": "at right angles to c"}, "Al": {"Vzz_1e21_V_per_m2": -0.05, "asymmetry": 0.0, "isotope": "27Al", "quadrupole_coupling_size_MHz": 0.162, "highest_NQR_line_MHz": 0.049}}}, "structure": {"cell": {"a": 3.984, "c": 15.87}, "sites": [["Hf", "1a", 0, 0, 0], ["Hf", "2g", 0, 0, 0.2555], ["Pt", "1c", 0.5, 0.5, 0], ["Pt", "1d", 0.5, 0.5, 0.5], ["Pt", "2h", 0.5, 0.5, 0.2529], ["Pt", "4i", 0, 0.5, 0.1266], ["Pt", "4i", 0, 0.5, 0.3791], ["Al", "1b", 0, 0, 0.5]], "relaxed_in": "r²SCAN", "starting_structure": "a calculated one from the Alexandria database"}, "ground_state": {"method": "r²SCAN", "program": "dft", "energy_above_hull_meV_per_atom": 0, "magnetic_order": "none"}, "notes_on_the_results": {"notes": ["In 10²¹ V/m², Vzz comes out as −0.5 (asymmetry 0.00) at Hf1 and +0.52 (asymmetry 0.00) at Hf2. That isn't given as a value, since it changes much with the k-points.", "By Löwdin's projections in the DFT code, Pt1's d orbitals hold 8.97 electrons, and dxy + dx²−y² − (dxz + dyz)/2 − dz² is −0.01, with z along the axis of Vzz; Pt2's d orbitals hold 9.00 electrons, and dxy + dx²−y² − (dxz + dyz)/2 − dz² is +0.04, with z along the axis of Vzz; Pt5's d orbitals hold 8.99 electrons, and dxy + dx²−y² − (dxz + dyz)/2 − dz² is +0.02, with z along the axis of Vzz. These counts move charge from anions to cations, so they compare only between sites with like neighbours, and to about 0.03 electron. A positive imbalance makes Vzz more positive, but uneven p orbitals, which aren't counted, often outweigh it.", "The gradient at Pt1, Pt2, Pt3, Pt4 and Pt5 is what is left of large parts that cancel.", "At Al, a coarser mesh of k-points may change the gradient by up to a quarter, or by 0.04 × 10²¹ V/m² where it is small.", "We haven't compared a gradient at Pt1, Pt2, Pt3, Pt4 and Pt5 with measurement, so the known error doesn't cover it."]}, "run_times": {"this_property": ["r²SCAN single point with electric field gradients (16 atoms, 768 k-points): 66 s on 4 vCPUs (Intel Xeon).", "r²SCAN single point with electric field gradients on a coarser k-mesh as a check (16 atoms, 392 k-points): 1.9 min on 4 vCPUs (Intel Xeon).", "r²SCAN single point (16 atoms, 864 k-points): 71 s on 16 vCPUs (Intel Xeon).", "Together these used 31 vCPU-minutes."]}}